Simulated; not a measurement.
{"formula": "CeIr2", "space_group": "Fd-3m", "property": "relaxed structure and ground state", "method": {"name": "SCAN", "program": "VASP 6.6.1", "in_general": "The crystal is relaxed with density functional theory in VASP, a plane-wave PAW code, using SCAN, a meta-GGA functional, with spin. DFT starts from a learned potential's guess (PET-MAD or PET-OMat) where that lies near the starting structure, and from the starting structure too where the guess goes far. A few collinear magnetic orders are tried wherever a moment survives, and the relaxation keeps the starting symmetry unless such an order lowers it. All this is at 0 K, for perfectly ordered crystals, without zero-point energy, spin–orbit coupling, a Hubbard U or long-range dispersion forces. VASP gives the energies, forces and stresses, and our own optimiser moves the atoms and the cell, with the stress corrected for the finite cutoff."}, "notes": ["Ce's 4f electrons are in the valence. Functionals often place such levels poorly, and we haven't tested SCAN on them."], "caution": "Some of these results are doubtful; see the notes after them.", "values": {"volume_Å3_per_atom": 17.77, "density_g_per_cm3": 16.34, "formation_energy_eV_per_atom": -0.897, "band_gap_eV": 0.0, "magnetic_order": "ferromagnetic", "net_spin_moment_μB_per_formula_unit": 0.44, "largest_atomic_spin_moment_μB": 0.39}, "structure": {"origin_choice": 2, "cell": {"a": 7.528}, "sites": [["Ce", "8a", 0.125, 0.125, 0.125], ["Ir", "16d", 0.5, 0.5, 0.5]], "relaxed_in": "SCAN", "starting_structure": "a calculated one from the Materials Project", "before_relaxation": {"space_group": "Fd-3m", "origin_choice": 2, "cell": {"a": 7.595}, "sites": [["Ce", "8a", 0.125, 0.125, 0.125], ["Ir", "16d", 0.5, 0.5, 0.5]]}}, "notes_on_the_results": {"notes": ["Relaxed CeIr₂: space group Fd-3m, 6 atoms in the primitive cell, 17.77 Å³ per atom, 16.34 g/cm³", "Neighbours: Ce has 12 Ir at 3.12 Å and 4 Ce at 3.26 Å. Ir has 6 Ir at 2.66 Å and 6 Ce at 3.12 Å [icosahedron].", "Formation energy: −0.897 eV per atom, from fcc Ce (space group Fm-3m) and fcc Ir (space group Fm-3m).", "Magnetism: ferromagnetic, with a net moment of 0.44 μB per formula unit (μ₀M = 0.095 T). The moments within atomic spheres, whose radii are about 0.4 of each atom's shortest bond and so grow with it, are Ce 0.39 μB. DFT often gives a metal weak moments that the real one lacks, so these may not be real.", "This is the lowest state found from six collinear starts. On the structure relaxed from parallel spins, rougher runs with fewer k-points give the states these energies in meV per Ce: parallel, 0; no moments, +7.1. With the full k-points, and relaxed only where that promised a gain, the best other state lies 6.5 meV per Ce higher.", "Band gap (SCAN): none, so it is a metal. The density of states at the Fermi level, averaged over about 0.1 eV, is 1.23 per eV per atom. Its spin polarisation is 4%, in favour of the majority spin."]}, "run_times": {"this_calculation": ["VASP, SCAN single point, 16 runs: from 1.9 min (6 atoms, 6×6×6 k-mesh, light settings) to 26 min (6 atoms, 432 k-points, spin-polarised) on 4 vCPUs (AMD EPYC), summing to 3.9 h.", "The learned potential PET-OMat, finite-difference Hessian to precondition DFT's relaxation (6 atoms): 15 s on 4 vCPUs (Intel Xeon).", "VASP, SCAN relaxation (6 atoms, 6×6×6 k-mesh, 3 steps): 5.6 min on 4 vCPUs (AMD EPYC).", "VASP, SCAN single point with band energies, 2 runs (6 atoms, 432 k-points, bands at 45 k-points, spin-polarised): 3.6 to 4.3 min each on 16 vCPUs.", "Together these used 18 vCPU-hours."]}}